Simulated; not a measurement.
{"series": "Single H atoms in oxygen vacancies in amorphous In–Sn–Zn oxides with Sn:Zn = 1:1", "what_changes": "In's share of the cations, with the O that keeps every cation fully oxidised, and the cells' size and rate of cooling where the members' names differ in them. Size alone can do as much as a cation, since In-rich cells of 60 metal atoms quenched 2 to 3% denser than those of 72. Films of In, Ga and Zn alone, but for In₂O₃ in its smaller cells, were quenched by another version of the learned potential", "about": "These values are gathered from the members' own records, and the series may have further members that aren't given here. A pair of members is compared in the methods that have both. The methods disagree on it if two put it in opposite orders, each by more than any stated margin, and it's otherwise too close to tell if one is within that margin. Signs are counted likewise. A percentage is null where the mean size is within the margin. Agreement between methods doesn't show that they're right.", "quantities": [{"quantity": "the share of sites that aren't at charge +1 with the Fermi level at the conduction edge, before any hop, in %", "methods_and_checks": ["Plane-wave PAW DFT, in periodic amorphous cells of 52 to 72 metal atoms that a learned potential quenched and r²SCAN relaxed. r²SCAN found the structures, and the hybrids are single points there. DD-PBE0 has 1/ε∞ of exact exchange, and HISS is a double range-separated hybrid. \"HSE06, relaxed\" is no single point, but has each structure converged again in HSE06. At each charge DFT relaxed starting structures about the site, and for a full shell that stayed there a learned potential proposed more. The lowest form at the site was taken, which needn't be the lowest in the cell. Where hops were searched, it then settled, step by step, into any lower minimum that it reaches with its electrons kept, either over less than 0.2 eV or, if that minimum is no hop away, by a way no higher than its lowest hop. Values are for the settled form unless they say otherwise. Only forms with the H on metal were searched, and a hydroxyl beside trapped electrons may lie lower, as one did by 1.1 eV in r²SCAN in a cell of amorphous SnO₂. Further electrons count as the defect's if a metal within 4.2 Å of the H has a good share of them, so their trap may be a new bond beside it. Some starts at −1 moved metals, an O or the H by 1 to 3 Å to make room for one, and how fast such a form arises is unknown. The learned potential followed up only the first round of those starts, and only where that gave a new or lower form. A formation energy has the Fermi level at the conduction edge, counts O from ½O₂ and H from ½H₂ at rest, and has Kumagai and Oba's correction for a charge's images. A level (q/q′) is the Fermi level at which those charges tie. Levels are counted from the same method's conduction edge in the perfect cell, with its atoms at rest, so a negative one is in the gap and a positive one in the band. A site that traps nothing in r²SCAN counts as a donor in the hybrids too, in which no search was made. A random sample of defects was repeated, across some tens of amorphous oxides of In or Sn with various other cations. From each method's conduction edge, 136 levels lay on average 0.53 eV higher in r²SCAN than in the RPA with G₀W₀'s edge, and 0.38 higher in HSE06 (20 and 14% of G₀W₀'s gap). DD-PBE0's and HISS's differed from the RPA's by 2 and 4% of it (root mean squares), though their gaps are 19 and 23% wider. None of those was a one-electron level, or that of a hydroxyl's own search. Shallow forms may ionise in a larger cell. Nothing that this method gives for defects in this film has been checked against measurements. Against six measured amorphous oxides with Sn or Mg, HSE06's gaps were on average 31% too narrow, and HISS's and DD-PBE0's 12 and 15% off (root mean squares). What follows is of the same method in oxides of In, Ga and Zn alone. We found no measured thermodynamic level or formation energy of this defect in an amorphous film, so those and their trends with composition are unchecked. In crystalline ZnO, r²SCAN makes H on an O site a shallow donor, as is observed. Five of hydrogen's harmonic wavenumbers in crystalline ZnO and In₂O₃ were 5.3% from measured ones in r²SCAN (root mean square, with the stretches' anharmonicity taken out), which just misses our bar of 5%. This defect's two were 8% low and 5% high. HSE06's gap of amorphous InGaZnO₄ is 21% under measured ones, and DD-PBE0's and HISS's are 8 to 9% over."], "members": [{"member": "Sn:Zn = 1:1, in cells of 155 atoms, cooled at 30 K/ps", "note": "Of 12 sites.", "r²SCAN": 8.0, "HSE06": 17.0, "DD-PBE0": 33.0, "HISS": 42.0}, {"member": "In:Sn:Zn = 1:1:1, in cells of 150 atoms, cooled at 30 K/ps", "note": "Of 12 sites.", "r²SCAN": 0.0, "HSE06": 0.0, "DD-PBE0": 8.0, "HISS": 17.0}, {"member": "In:Sn:Zn = 4:1:1, in cells of 150 atoms, cooled at 30 K/ps", "note": "Of 12 sites.", "r²SCAN": 0.0, "HSE06": 0.0, "DD-PBE0": 0.0, "HISS": 0.0}, {"member": "In₂O₃, in cells of 150 atoms, cooled at 30 K/ps", "note": "Of 12 sites.", "r²SCAN": 0.0, "HSE06": 0.0, "DD-PBE0": 0.0, "HISS": 0.0}], "agreement": {"margin": 20.0, "all methods": {"on_each_member's_sign": {"agree": 0, "disagree": 0, "too_close_to_tell": 4}, "on_each_pair's_order": {"agree": 0, "disagree": 0, "too_close_to_tell": 6}}, "HSE06 against r²SCAN": {"on_each_member's_sign": {"agree": 0, "disagree": 0, "too_close_to_tell": 4}, "on_each_pair's_order": {"agree": 0, "disagree": 0, "too_close_to_tell": 6}, "mean_difference": 2.25, "mean_absolute_difference_as_percent_of_the_mean_size": null, "mean_absolute_difference_in_changes_between_members_as_percent_of_their_mean_size": null}, "DD-PBE0 against r²SCAN": {"on_each_member's_sign": {"agree": 0, "disagree": 0, "too_close_to_tell": 4}, "on_each_pair's_order": {"agree": 0, "disagree": 0, "too_close_to_tell": 6}, "mean_difference": 8.25, "mean_absolute_difference_as_percent_of_the_mean_size": null, "mean_absolute_difference_in_changes_between_members_as_percent_of_their_mean_size": null}, "HISS against r²SCAN": {"on_each_member's_sign": {"agree": 0, "disagree": 0, "too_close_to_tell": 4}, "on_each_pair's_order": {"agree": 0, "disagree": 0, "too_close_to_tell": 6}, "mean_difference": 12.8, "mean_absolute_difference_as_percent_of_the_mean_size": null, "mean_absolute_difference_in_changes_between_members_as_percent_of_their_mean_size": null}}}, {"quantity": "the mean over sites of the level (+1/−1) from the conduction edge, in eV", "methods_and_checks": ["Plane-wave PAW DFT, in periodic amorphous cells of 52 to 72 metal atoms that a learned potential quenched and r²SCAN relaxed. r²SCAN found the structures, and the hybrids are single points there. DD-PBE0 has 1/ε∞ of exact exchange, and HISS is a double range-separated hybrid. \"HSE06, relaxed\" is no single point, but has each structure converged again in HSE06. At each charge DFT relaxed starting structures about the site, and for a full shell that stayed there a learned potential proposed more. The lowest form at the site was taken, which needn't be the lowest in the cell. Where hops were searched, it then settled, step by step, into any lower minimum that it reaches with its electrons kept, either over less than 0.2 eV or, if that minimum is no hop away, by a way no higher than its lowest hop. Values are for the settled form unless they say otherwise. Only forms with the H on metal were searched, and a hydroxyl beside trapped electrons may lie lower, as one did by 1.1 eV in r²SCAN in a cell of amorphous SnO₂. Further electrons count as the defect's if a metal within 4.2 Å of the H has a good share of them, so their trap may be a new bond beside it. Some starts at −1 moved metals, an O or the H by 1 to 3 Å to make room for one, and how fast such a form arises is unknown. The learned potential followed up only the first round of those starts, and only where that gave a new or lower form. A formation energy has the Fermi level at the conduction edge, counts O from ½O₂ and H from ½H₂ at rest, and has Kumagai and Oba's correction for a charge's images. A level (q/q′) is the Fermi level at which those charges tie. Levels are counted from the same method's conduction edge in the perfect cell, with its atoms at rest, so a negative one is in the gap and a positive one in the band. A site that has no such form, as one that traps nothing, has no value. Two sites of a cell that give the same values, as where they lead to one form, count once. The methods share their sites, so they can agree on a difference that is only the sites' scatter, and the margin is only about one standard error of a difference. A random sample of defects was repeated, across some tens of amorphous oxides of In or Sn with various other cations. From each method's conduction edge, 136 levels lay on average 0.53 eV higher in r²SCAN than in the RPA with G₀W₀'s edge, and 0.38 higher in HSE06 (20 and 14% of G₀W₀'s gap). DD-PBE0's and HISS's differed from the RPA's by 2 and 4% of it (root mean squares), though their gaps are 19 and 23% wider. None of those was a one-electron level, or that of a hydroxyl's own search. Shallow forms may ionise in a larger cell. Nothing that this method gives for defects in this film has been checked against measurements. Against six measured amorphous oxides with Sn or Mg, HSE06's gaps were on average 31% too narrow, and HISS's and DD-PBE0's 12 and 15% off (root mean squares). What follows is of the same method in oxides of In, Ga and Zn alone. We found no measured thermodynamic level or formation energy of this defect in an amorphous film, so those and their trends with composition are unchecked. In crystalline ZnO, r²SCAN makes H on an O site a shallow donor, as is observed. Five of hydrogen's harmonic wavenumbers in crystalline ZnO and In₂O₃ were 5.3% from measured ones in r²SCAN (root mean square, with the stretches' anharmonicity taken out), which just misses our bar of 5%. This defect's two were 8% low and 5% high. HSE06's gap of amorphous InGaZnO₄ is 21% under measured ones, and DD-PBE0's and HISS's are 8 to 9% over."], "members": [{"member": "Sn:Zn = 1:1, in cells of 155 atoms, cooled at 30 K/ps", "note": "Over 11 of 12 sites, with a standard error of about 0.10. At 5 of those 11 sites it rests on a form that is shallow in r²SCAN, with a filled level over the conduction edge or within 0.3 eV of it, and half or more of such forms ionised in a larger cell of an In–Ga–Zn oxide.", "r²SCAN": 0.6, "HSE06": 0.44, "DD-PBE0": 0.09, "HISS": 0.12, "HSE06, relaxed": 0.38}, {"member": "In:Sn:Zn = 1:1:1, in cells of 150 atoms, cooled at 30 K/ps", "note": "Over 11 of 12 sites, with a standard error of about 0.11. At 1 of the film's sites the form at charge −1 lies over 1 eV above another trap that its search found, and such sites raise the mean. At 10 of those 11 sites it rests on a form that is shallow in r²SCAN, with a filled level over the conduction edge or within 0.3 eV of it, and half or more of such forms ionised in a larger cell of an In–Ga–Zn oxide.", "r²SCAN": 0.92, "HSE06": 0.73, "DD-PBE0": 0.41, "HISS": 0.4, "HSE06, relaxed": 0.68}, {"member": "In:Sn:Zn = 4:1:1, in cells of 150 atoms, cooled at 30 K/ps", "note": "Over 10 of 12 sites, with a standard error of about 0.12. At 3 of the film's sites the form at charge −1 lies over 1 eV above another trap that its search found, and such sites raise the mean. At 9 of those 10 sites it rests on a form that is shallow in r²SCAN, with a filled level over the conduction edge or within 0.3 eV of it, and half or more of such forms ionised in a larger cell of an In–Ga–Zn oxide.", "r²SCAN": 1.22, "HSE06": 1.1, "DD-PBE0": 0.81, "HISS": 0.83, "HSE06, relaxed": 1.05}, {"member": "In₂O₃, in cells of 150 atoms, cooled at 30 K/ps", "note": "Over 9 of 12 sites, with a standard error of about 0.15. It leaves out the 1 at which r²SCAN traps nothing, and so is probably too deep for the film as a whole. At 8 of those 9 sites it rests on a form that is shallow in r²SCAN, with a filled level over the conduction edge or within 0.3 eV of it, and half or more of such forms ionised in a larger cell of an In–Ga–Zn oxide.", "r²SCAN": 1.41, "HSE06": 1.29, "DD-PBE0": 1.03, "HISS": 1.01, "HSE06, relaxed": 1.24}], "agreement": {"margin": 0.22, "all methods": {"on_each_member's_sign": {"agree": 3, "disagree": 0, "too_close_to_tell": 1}, "on_each_pair's_order": {"agree": 5, "disagree": 0, "too_close_to_tell": 1}}, "HSE06 against r²SCAN": {"on_each_member's_sign": {"agree": 4, "disagree": 0}, "on_each_pair's_order": {"agree": 5, "disagree": 0, "too_close_to_tell": 1}, "mean_difference": -0.147, "mean_absolute_difference_as_percent_of_the_mean_size": 14.2, "mean_absolute_difference_in_changes_between_members_as_percent_of_their_mean_size": 9.2}, "DD-PBE0 against r²SCAN": {"on_each_member's_sign": {"agree": 3, "disagree": 0, "too_close_to_tell": 1}, "on_each_pair's_order": {"agree": 5, "disagree": 0, "too_close_to_tell": 1}, "mean_difference": -0.452, "mean_absolute_difference_as_percent_of_the_mean_size": 43.6, "mean_absolute_difference_in_changes_between_members_as_percent_of_their_mean_size": 17.9}, "HISS against r²SCAN": {"on_each_member's_sign": {"agree": 3, "disagree": 0, "too_close_to_tell": 1}, "on_each_pair's_order": {"agree": 5, "disagree": 0, "too_close_to_tell": 1}, "mean_difference": -0.448, "mean_absolute_difference_as_percent_of_the_mean_size": 43.1, "mean_absolute_difference_in_changes_between_members_as_percent_of_their_mean_size": 17.2}, "HSE06, relaxed against r²SCAN": {"on_each_member's_sign": {"agree": 4, "disagree": 0}, "on_each_pair's_order": {"agree": 5, "disagree": 0, "too_close_to_tell": 1}, "mean_difference": -0.2, "mean_absolute_difference_as_percent_of_the_mean_size": 19.3, "mean_absolute_difference_in_changes_between_members_as_percent_of_their_mean_size": 9.5}}}, {"quantity": "the mean over sites of the level (+1/−1) from the conduction edge once each charge has made the most downhill of its lowest few hops, if any, in eV", "methods_and_checks": ["Plane-wave PAW DFT, in periodic amorphous cells of 52 to 72 metal atoms that a learned potential quenched and r²SCAN relaxed. r²SCAN found the structures, and the hybrids are single points there. DD-PBE0 has 1/ε∞ of exact exchange, and HISS is a double range-separated hybrid. \"HSE06, relaxed\" is no single point, but has each structure converged again in HSE06. At each charge DFT relaxed starting structures about the site, and for a full shell that stayed there a learned potential proposed more. The lowest form at the site was taken, which needn't be the lowest in the cell. Where hops were searched, it then settled, step by step, into any lower minimum that it reaches with its electrons kept, either over less than 0.2 eV or, if that minimum is no hop away, by a way no higher than its lowest hop. Values are for the settled form unless they say otherwise. Only forms with the H on metal were searched, and a hydroxyl beside trapped electrons may lie lower, as one did by 1.1 eV in r²SCAN in a cell of amorphous SnO₂. Further electrons count as the defect's if a metal within 4.2 Å of the H has a good share of them, so their trap may be a new bond beside it. Some starts at −1 moved metals, an O or the H by 1 to 3 Å to make room for one, and how fast such a form arises is unknown. The learned potential followed up only the first round of those starts, and only where that gave a new or lower form. A formation energy has the Fermi level at the conduction edge, counts O from ½O₂ and H from ½H₂ at rest, and has Kumagai and Oba's correction for a charge's images. A level (q/q′) is the Fermi level at which those charges tie. Levels are counted from the same method's conduction edge in the perfect cell, with its atoms at rest, so a negative one is in the gap and a positive one in the band. A site that has no such form, as one that traps nothing, has no value. Two sites of a cell that give the same values, as where they lead to one form, count once. The methods share their sites, so they can agree on a difference that is only the sites' scatter, and the margin is only about one standard error of a difference. A random sample of defects was repeated, across some tens of amorphous oxides of In or Sn with various other cations. From each method's conduction edge, 136 levels lay on average 0.53 eV higher in r²SCAN than in the RPA with G₀W₀'s edge, and 0.38 higher in HSE06 (20 and 14% of G₀W₀'s gap). DD-PBE0's and HISS's differed from the RPA's by 2 and 4% of it (root mean squares), though their gaps are 19 and 23% wider. None of those was a one-electron level, or that of a hydroxyl's own search. Shallow forms may ionise in a larger cell. Nothing that this method gives for defects in this film has been checked against measurements. Against six measured amorphous oxides with Sn or Mg, HSE06's gaps were on average 31% too narrow, and HISS's and DD-PBE0's 12 and 15% off (root mean squares). What follows is of the same method in oxides of In, Ga and Zn alone. We found no measured thermodynamic level or formation energy of this defect in an amorphous film, so those and their trends with composition are unchecked. In crystalline ZnO, r²SCAN makes H on an O site a shallow donor, as is observed. Five of hydrogen's harmonic wavenumbers in crystalline ZnO and In₂O₃ were 5.3% from measured ones in r²SCAN (root mean square, with the stretches' anharmonicity taken out), which just misses our bar of 5%. This defect's two were 8% low and 5% high. HSE06's gap of amorphous InGaZnO₄ is 21% under measured ones, and DD-PBE0's and HISS's are 8 to 9% over."], "members": [{"member": "Sn:Zn = 1:1, in cells of 155 atoms, cooled at 30 K/ps", "note": "Over 12 of 12 sites, with a standard error of about 0.07. At 5 of those 12 sites it rests on a form that is shallow in r²SCAN, with a filled level over the conduction edge or within 0.3 eV of it, and half or more of such forms ionised in a larger cell of an In–Ga–Zn oxide.", "r²SCAN": 0.85, "HSE06": 0.72, "DD-PBE0": 0.36, "HISS": 0.36, "HSE06, relaxed": 0.66}, {"member": "In:Sn:Zn = 1:1:1, in cells of 150 atoms, cooled at 30 K/ps", "note": "Over 10 of 12 sites, with a standard error of about 0.10. At 1 of the film's sites the form at charge −1 lies over 1 eV above another trap that its search found, and such sites raise the mean. At 9 of those 10 sites it rests on a form that is shallow in r²SCAN, with a filled level over the conduction edge or within 0.3 eV of it, and half or more of such forms ionised in a larger cell of an In–Ga–Zn oxide.", "r²SCAN": 1.08, "HSE06": 0.92, "DD-PBE0": 0.59, "HISS": 0.52, "HSE06, relaxed": 0.87}, {"member": "In:Sn:Zn = 4:1:1, in cells of 150 atoms, cooled at 30 K/ps", "note": "Over 12 of 12 sites, with a standard error of about 0.09. At 3 of the film's sites the form at charge −1 lies over 1 eV above another trap that its search found, and such sites raise the mean. At 10 of those 12 sites it rests on a form that is shallow in r²SCAN, with a filled level over the conduction edge or within 0.3 eV of it, and half or more of such forms ionised in a larger cell of an In–Ga–Zn oxide.", "r²SCAN": 1.48, "HSE06": 1.39, "DD-PBE0": 1.09, "HISS": 1.06}, {"member": "In₂O₃, in cells of 150 atoms, cooled at 30 K/ps", "note": "Over 9 of 12 sites, with a standard error of about 0.12. It leaves out the 1 at which r²SCAN traps nothing, and so is probably too deep for the film as a whole. At 8 of those 9 sites it rests on a form that is shallow in r²SCAN, with a filled level over the conduction edge or within 0.3 eV of it, and half or more of such forms ionised in a larger cell of an In–Ga–Zn oxide.", "r²SCAN": 1.53, "HSE06": 1.41, "DD-PBE0": 1.15, "HISS": 1.11, "HSE06, relaxed": 1.36}], "agreement": {"margin": 0.17, "all methods": {"on_each_member's_sign": {"agree": 4, "disagree": 0}, "on_each_pair's_order": {"agree": 4, "disagree": 0, "too_close_to_tell": 2}}, "HSE06 against r²SCAN": {"on_each_member's_sign": {"agree": 4, "disagree": 0}, "on_each_pair's_order": {"agree": 5, "disagree": 0, "too_close_to_tell": 1}, "mean_difference": -0.125, "mean_absolute_difference_as_percent_of_the_mean_size": 10.1, "mean_absolute_difference_in_changes_between_members_as_percent_of_their_mean_size": 9.0}, "DD-PBE0 against r²SCAN": {"on_each_member's_sign": {"agree": 4, "disagree": 0}, "on_each_pair's_order": {"agree": 5, "disagree": 0, "too_close_to_tell": 1}, "mean_difference": -0.438, "mean_absolute_difference_as_percent_of_the_mean_size": 35.4, "mean_absolute_difference_in_changes_between_members_as_percent_of_their_mean_size": 17.6}, "HISS against r²SCAN": {"on_each_member's_sign": {"agree": 4, "disagree": 0}, "on_each_pair's_order": {"agree": 4, "disagree": 0, "too_close_to_tell": 2}, "mean_difference": -0.472, "mean_absolute_difference_as_percent_of_the_mean_size": 38.3, "mean_absolute_difference_in_changes_between_members_as_percent_of_their_mean_size": 20.1}, "HSE06, relaxed against r²SCAN": {"on_each_member's_sign": {"agree": 3, "disagree": 0}, "on_each_pair's_order": {"agree": 3, "disagree": 0}, "mean_difference": -0.19, "mean_absolute_difference_as_percent_of_the_mean_size": 16.5, "mean_absolute_difference_in_changes_between_members_as_percent_of_their_mean_size": 5.9}}}, {"quantity": "the mean over sites of the formation energy at charge +1, in eV", "methods_and_checks": ["Plane-wave PAW DFT, in periodic amorphous cells of 52 to 72 metal atoms that a learned potential quenched and r²SCAN relaxed. r²SCAN found the structures, and the hybrids are single points there. DD-PBE0 has 1/ε∞ of exact exchange, and HISS is a double range-separated hybrid. \"HSE06, relaxed\" is no single point, but has each structure converged again in HSE06. At each charge DFT relaxed starting structures about the site, and for a full shell that stayed there a learned potential proposed more. The lowest form at the site was taken, which needn't be the lowest in the cell. Where hops were searched, it then settled, step by step, into any lower minimum that it reaches with its electrons kept, either over less than 0.2 eV or, if that minimum is no hop away, by a way no higher than its lowest hop. Values are for the settled form unless they say otherwise. Only forms with the H on metal were searched, and a hydroxyl beside trapped electrons may lie lower, as one did by 1.1 eV in r²SCAN in a cell of amorphous SnO₂. Further electrons count as the defect's if a metal within 4.2 Å of the H has a good share of them, so their trap may be a new bond beside it. Some starts at −1 moved metals, an O or the H by 1 to 3 Å to make room for one, and how fast such a form arises is unknown. The learned potential followed up only the first round of those starts, and only where that gave a new or lower form. A formation energy has the Fermi level at the conduction edge, counts O from ½O₂ and H from ½H₂ at rest, and has Kumagai and Oba's correction for a charge's images. A level (q/q′) is the Fermi level at which those charges tie. Levels are counted from the same method's conduction edge in the perfect cell, with its atoms at rest, so a negative one is in the gap and a positive one in the band. A site that has no such form, as one that traps nothing, has no value. Two sites of a cell that give the same values, as where they lead to one form, count once. The methods share their sites, so they can agree on a difference that is only the sites' scatter, and the margin is only about one standard error of a difference. A random sample of defects was repeated, across some tens of amorphous oxides of In or Sn with various other cations. From each method's conduction edge, 136 levels lay on average 0.53 eV higher in r²SCAN than in the RPA with G₀W₀'s edge, and 0.38 higher in HSE06 (20 and 14% of G₀W₀'s gap). DD-PBE0's and HISS's differed from the RPA's by 2 and 4% of it (root mean squares), though their gaps are 19 and 23% wider. None of those was a one-electron level, or that of a hydroxyl's own search. Shallow forms may ionise in a larger cell. Nothing that this method gives for defects in this film has been checked against measurements. Against six measured amorphous oxides with Sn or Mg, HSE06's gaps were on average 31% too narrow, and HISS's and DD-PBE0's 12 and 15% off (root mean squares). What follows is of the same method in oxides of In, Ga and Zn alone. We found no measured thermodynamic level or formation energy of this defect in an amorphous film, so those and their trends with composition are unchecked. In crystalline ZnO, r²SCAN makes H on an O site a shallow donor, as is observed. Five of hydrogen's harmonic wavenumbers in crystalline ZnO and In₂O₃ were 5.3% from measured ones in r²SCAN (root mean square, with the stretches' anharmonicity taken out), which just misses our bar of 5%. This defect's two were 8% low and 5% high. HSE06's gap of amorphous InGaZnO₄ is 21% under measured ones, and DD-PBE0's and HISS's are 8 to 9% over."], "members": [{"member": "Sn:Zn = 1:1, in cells of 155 atoms, cooled at 30 K/ps", "note": "Over 11 of 12 sites, with a standard error of about 0.16.", "r²SCAN": 2.96, "HSE06": 2.96, "DD-PBE0": 3.34, "HISS": 3.61, "HSE06, relaxed": 3.01}, {"member": "In:Sn:Zn = 1:1:1, in cells of 150 atoms, cooled at 30 K/ps", "note": "Over 12 of 12 sites, with a standard error of about 0.08.", "r²SCAN": 2.93, "HSE06": 2.92, "DD-PBE0": 3.25, "HISS": 3.57, "HSE06, relaxed": 2.97}, {"member": "In:Sn:Zn = 4:1:1, in cells of 150 atoms, cooled at 30 K/ps", "note": "Over 10 of 12 sites, with a standard error of about 0.14.", "r²SCAN": 2.56, "HSE06": 2.48, "DD-PBE0": 2.78, "HISS": 3.08, "HSE06, relaxed": 2.51}, {"member": "In₂O₃, in cells of 150 atoms, cooled at 30 K/ps", "note": "Over 12 of 12 sites, with a standard error of about 0.08.", "r²SCAN": 2.37, "HSE06": 2.27, "DD-PBE0": 2.53, "HISS": 2.9, "HSE06, relaxed": 2.3}], "agreement": {"margin": 0.23, "all methods": {"on_each_member's_sign": {"agree": 4, "disagree": 0}, "on_each_pair's_order": {"agree": 4, "disagree": 0, "too_close_to_tell": 2}}, "HSE06 against r²SCAN": {"on_each_member's_sign": {"agree": 4, "disagree": 0}, "on_each_pair's_order": {"agree": 4, "disagree": 0, "too_close_to_tell": 2}, "mean_difference": -0.0475, "mean_absolute_difference_as_percent_of_the_mean_size": 1.8, "mean_absolute_difference_in_changes_between_members_as_percent_of_their_mean_size": 17.3}, "DD-PBE0 against r²SCAN": {"on_each_member's_sign": {"agree": 4, "disagree": 0}, "on_each_pair's_order": {"agree": 4, "disagree": 0, "too_close_to_tell": 2}, "mean_difference": 0.27, "mean_absolute_difference_as_percent_of_the_mean_size": 10.0, "mean_absolute_difference_in_changes_between_members_as_percent_of_their_mean_size": 35.5}, "HISS against r²SCAN": {"on_each_member's_sign": {"agree": 4, "disagree": 0}, "on_each_pair's_order": {"agree": 4, "disagree": 0, "too_close_to_tell": 2}, "mean_difference": 0.585, "mean_absolute_difference_as_percent_of_the_mean_size": 21.6, "mean_absolute_difference_in_changes_between_members_as_percent_of_their_mean_size": 23.4}, "HSE06, relaxed against r²SCAN": {"on_each_member's_sign": {"agree": 4, "disagree": 0}, "on_each_pair's_order": {"agree": 4, "disagree": 0, "too_close_to_tell": 2}, "mean_difference": -0.0075, "mean_absolute_difference_as_percent_of_the_mean_size": 1.9, "mean_absolute_difference_in_changes_between_members_as_percent_of_their_mean_size": 21.0}}}, {"quantity": "the mean over sites of the formation energy at charge −1, in eV", "methods_and_checks": ["Plane-wave PAW DFT, in periodic amorphous cells of 52 to 72 metal atoms that a learned potential quenched and r²SCAN relaxed. r²SCAN found the structures, and the hybrids are single points there. DD-PBE0 has 1/ε∞ of exact exchange, and HISS is a double range-separated hybrid. \"HSE06, relaxed\" is no single point, but has each structure converged again in HSE06. At each charge DFT relaxed starting structures about the site, and for a full shell that stayed there a learned potential proposed more. The lowest form at the site was taken, which needn't be the lowest in the cell. Where hops were searched, it then settled, step by step, into any lower minimum that it reaches with its electrons kept, either over less than 0.2 eV or, if that minimum is no hop away, by a way no higher than its lowest hop. Values are for the settled form unless they say otherwise. Only forms with the H on metal were searched, and a hydroxyl beside trapped electrons may lie lower, as one did by 1.1 eV in r²SCAN in a cell of amorphous SnO₂. Further electrons count as the defect's if a metal within 4.2 Å of the H has a good share of them, so their trap may be a new bond beside it. Some starts at −1 moved metals, an O or the H by 1 to 3 Å to make room for one, and how fast such a form arises is unknown. The learned potential followed up only the first round of those starts, and only where that gave a new or lower form. A formation energy has the Fermi level at the conduction edge, counts O from ½O₂ and H from ½H₂ at rest, and has Kumagai and Oba's correction for a charge's images. A level (q/q′) is the Fermi level at which those charges tie. Levels are counted from the same method's conduction edge in the perfect cell, with its atoms at rest, so a negative one is in the gap and a positive one in the band. A site that has no such form, as one that traps nothing, has no value. Two sites of a cell that give the same values, as where they lead to one form, count once. The methods share their sites, so they can agree on a difference that is only the sites' scatter, and the margin is only about one standard error of a difference. A random sample of defects was repeated, across some tens of amorphous oxides of In or Sn with various other cations. From each method's conduction edge, 136 levels lay on average 0.53 eV higher in r²SCAN than in the RPA with G₀W₀'s edge, and 0.38 higher in HSE06 (20 and 14% of G₀W₀'s gap). DD-PBE0's and HISS's differed from the RPA's by 2 and 4% of it (root mean squares), though their gaps are 19 and 23% wider. None of those was a one-electron level, or that of a hydroxyl's own search. Shallow forms may ionise in a larger cell. Nothing that this method gives for defects in this film has been checked against measurements. Against six measured amorphous oxides with Sn or Mg, HSE06's gaps were on average 31% too narrow, and HISS's and DD-PBE0's 12 and 15% off (root mean squares). What follows is of the same method in oxides of In, Ga and Zn alone. We found no measured thermodynamic level or formation energy of this defect in an amorphous film, so those and their trends with composition are unchecked. In crystalline ZnO, r²SCAN makes H on an O site a shallow donor, as is observed. Five of hydrogen's harmonic wavenumbers in crystalline ZnO and In₂O₃ were 5.3% from measured ones in r²SCAN (root mean square, with the stretches' anharmonicity taken out), which just misses our bar of 5%. This defect's two were 8% low and 5% high. HSE06's gap of amorphous InGaZnO₄ is 21% under measured ones, and DD-PBE0's and HISS's are 8 to 9% over."], "members": [{"member": "Sn:Zn = 1:1, in cells of 155 atoms, cooled at 30 K/ps", "note": "Over 12 of 12 sites, with a standard error of about 0.16. At 5 of those 12 sites it rests on a form that is shallow in r²SCAN, with a filled level over the conduction edge or within 0.3 eV of it, and half or more of such forms ionised in a larger cell of an In–Ga–Zn oxide.", "r²SCAN": 4.2, "HSE06": 3.89, "DD-PBE0": 3.56, "HISS": 3.9, "HSE06, relaxed": 3.82}, {"member": "In:Sn:Zn = 1:1:1, in cells of 150 atoms, cooled at 30 K/ps", "note": "Over 11 of 12 sites, with a standard error of about 0.24. At 1 of the film's sites the form at charge −1 lies over 1 eV above another trap that its search found, and such sites raise the mean. At 10 of those 11 sites it rests on a form that is shallow in r²SCAN, with a filled level over the conduction edge or within 0.3 eV of it, and half or more of such forms ionised in a larger cell of an In–Ga–Zn oxide.", "r²SCAN": 4.76, "HSE06": 4.37, "DD-PBE0": 4.07, "HISS": 4.37, "HSE06, relaxed": 4.32}, {"member": "In:Sn:Zn = 4:1:1, in cells of 150 atoms, cooled at 30 K/ps", "note": "Over 12 of 12 sites, with a standard error of about 0.18. At 3 of the film's sites the form at charge −1 lies over 1 eV above another trap that its search found, and such sites raise the mean. At 10 of those 12 sites it rests on a form that is shallow in r²SCAN, with a filled level over the conduction edge or within 0.3 eV of it, and half or more of such forms ionised in a larger cell of an In–Ga–Zn oxide.", "r²SCAN": 5.06, "HSE06": 4.76, "DD-PBE0": 4.48, "HISS": 4.84, "HSE06, relaxed": 4.69}, {"member": "In₂O₃, in cells of 150 atoms, cooled at 30 K/ps", "note": "Over 9 of 12 sites, with a standard error of about 0.28. At 8 of those 9 sites it rests on a form that is shallow in r²SCAN, with a filled level over the conduction edge or within 0.3 eV of it, and half or more of such forms ionised in a larger cell of an In–Ga–Zn oxide.", "r²SCAN": 5.25, "HSE06": 4.92, "DD-PBE0": 4.66, "HISS": 4.99, "HSE06, relaxed": 4.85}], "agreement": {"margin": 0.39, "all methods": {"on_each_member's_sign": {"agree": 4, "disagree": 0}, "on_each_pair's_order": {"agree": 4, "disagree": 0, "too_close_to_tell": 2}}, "HSE06 against r²SCAN": {"on_each_member's_sign": {"agree": 4, "disagree": 0}, "on_each_pair's_order": {"agree": 4, "disagree": 0, "too_close_to_tell": 2}, "mean_difference": -0.332, "mean_absolute_difference_as_percent_of_the_mean_size": 6.9, "mean_absolute_difference_in_changes_between_members_as_percent_of_their_mean_size": 8.4}, "DD-PBE0 against r²SCAN": {"on_each_member's_sign": {"agree": 4, "disagree": 0}, "on_each_pair's_order": {"agree": 4, "disagree": 0, "too_close_to_tell": 2}, "mean_difference": -0.625, "mean_absolute_difference_as_percent_of_the_mean_size": 13.0, "mean_absolute_difference_in_changes_between_members_as_percent_of_their_mean_size": 11.0}, "HISS against r²SCAN": {"on_each_member's_sign": {"agree": 4, "disagree": 0}, "on_each_pair's_order": {"agree": 4, "disagree": 0, "too_close_to_tell": 2}, "mean_difference": -0.292, "mean_absolute_difference_as_percent_of_the_mean_size": 6.1, "mean_absolute_difference_in_changes_between_members_as_percent_of_their_mean_size": 15.9}, "HSE06, relaxed against r²SCAN": {"on_each_member's_sign": {"agree": 4, "disagree": 0}, "on_each_pair's_order": {"agree": 4, "disagree": 0, "too_close_to_tell": 2}, "mean_difference": -0.397, "mean_absolute_difference_as_percent_of_the_mean_size": 8.3, "mean_absolute_difference_in_changes_between_members_as_percent_of_their_mean_size": 6.7}}}, {"quantity": "the mean over sites of the trapped electrons' Kohn–Sham level, where it's the highest filled one, at charge −1, from the conduction edge, in eV", "methods_and_checks": ["Plane-wave PAW DFT, in periodic amorphous cells of 52 to 72 metal atoms that a learned potential quenched and r²SCAN relaxed. r²SCAN found the structures, and the hybrids are single points there. DD-PBE0 has 1/ε∞ of exact exchange, and HISS is a double range-separated hybrid. \"HSE06, relaxed\" is no single point, but has each structure converged again in HSE06. At each charge DFT relaxed starting structures about the site, and for a full shell that stayed there a learned potential proposed more. The lowest form at the site was taken, which needn't be the lowest in the cell. Where hops were searched, it then settled, step by step, into any lower minimum that it reaches with its electrons kept, either over less than 0.2 eV or, if that minimum is no hop away, by a way no higher than its lowest hop. Values are for the settled form unless they say otherwise. Only forms with the H on metal were searched, and a hydroxyl beside trapped electrons may lie lower, as one did by 1.1 eV in r²SCAN in a cell of amorphous SnO₂. Further electrons count as the defect's if a metal within 4.2 Å of the H has a good share of them, so their trap may be a new bond beside it. Some starts at −1 moved metals, an O or the H by 1 to 3 Å to make room for one, and how fast such a form arises is unknown. The learned potential followed up only the first round of those starts, and only where that gave a new or lower form. A formation energy has the Fermi level at the conduction edge, counts O from ½O₂ and H from ½H₂ at rest, and has Kumagai and Oba's correction for a charge's images. A level (q/q′) is the Fermi level at which those charges tie. Levels are counted from the same method's conduction edge in the perfect cell, with its atoms at rest, so a negative one is in the gap and a positive one in the band. A site that has no such form, as one that traps nothing, has no value. Two sites of a cell that give the same values, as where they lead to one form, count once. The methods share their sites, so they can agree on a difference that is only the sites' scatter, and the margin is only about one standard error of a difference. A random sample of defects was repeated, across some tens of amorphous oxides of In or Sn with various other cations. From each method's conduction edge, 136 levels lay on average 0.53 eV higher in r²SCAN than in the RPA with G₀W₀'s edge, and 0.38 higher in HSE06 (20 and 14% of G₀W₀'s gap). DD-PBE0's and HISS's differed from the RPA's by 2 and 4% of it (root mean squares), though their gaps are 19 and 23% wider. None of those was a one-electron level, or that of a hydroxyl's own search. Shallow forms may ionise in a larger cell. Nothing that this method gives for defects in this film has been checked against measurements. Against six measured amorphous oxides with Sn or Mg, HSE06's gaps were on average 31% too narrow, and HISS's and DD-PBE0's 12 and 15% off (root mean squares). What follows is of the same method in oxides of In, Ga and Zn alone. We found no measured thermodynamic level or formation energy of this defect in an amorphous film, so those and their trends with composition are unchecked. In crystalline ZnO, r²SCAN makes H on an O site a shallow donor, as is observed. Five of hydrogen's harmonic wavenumbers in crystalline ZnO and In₂O₃ were 5.3% from measured ones in r²SCAN (root mean square, with the stretches' anharmonicity taken out), which just misses our bar of 5%. This defect's two were 8% low and 5% high. HSE06's gap of amorphous InGaZnO₄ is 21% under measured ones, and DD-PBE0's and HISS's are 8 to 9% over."], "members": [{"member": "Sn:Zn = 1:1, in cells of 155 atoms, cooled at 30 K/ps", "note": "Over 12 of 12 sites, with a standard error of about 0.14. It leaves out any site whose level is buried in the valence band in one of these methods, and so may be too shallow. At 5 of those 12 sites it rests on a form that is shallow in r²SCAN, with a filled level over the conduction edge or within 0.3 eV of it, and half or more of such forms ionised in a larger cell of an In–Ga–Zn oxide.", "r²SCAN": -0.31, "HSE06": -0.94, "DD-PBE0": -1.7, "HISS": -1.51, "HSE06, relaxed": -1.04}, {"member": "In:Sn:Zn = 1:1:1, in cells of 150 atoms, cooled at 30 K/ps", "note": "Over 11 of 12 sites, with a standard error of about 0.09. It leaves out any site whose level is buried in the valence band in one of these methods, and so may be too shallow. At 10 of those 11 sites it rests on a form that is shallow in r²SCAN, with a filled level over the conduction edge or within 0.3 eV of it, and half or more of such forms ionised in a larger cell of an In–Ga–Zn oxide.", "r²SCAN": -0.08, "HSE06": -0.66, "DD-PBE0": -1.36, "HISS": -1.2, "HSE06, relaxed": -0.76}, {"member": "In:Sn:Zn = 4:1:1, in cells of 150 atoms, cooled at 30 K/ps", "note": "Over 12 of 12 sites, with a standard error of about 0.13. It leaves out any site whose level is buried in the valence band in one of these methods, and so may be too shallow. At 10 of those 12 sites it rests on a form that is shallow in r²SCAN, with a filled level over the conduction edge or within 0.3 eV of it, and half or more of such forms ionised in a larger cell of an In–Ga–Zn oxide.", "r²SCAN": 0.04, "HSE06": -0.47, "DD-PBE0": -1.1, "HISS": -0.98, "HSE06, relaxed": -0.65}, {"member": "In₂O₃, in cells of 150 atoms, cooled at 30 K/ps", "note": "Over 9 of 12 sites, with a standard error of about 0.11. It leaves out any site whose level is buried in the valence band in one of these methods, and so may be too shallow. At 8 of those 9 sites it rests on a form that is shallow in r²SCAN, with a filled level over the conduction edge or within 0.3 eV of it, and half or more of such forms ionised in a larger cell of an In–Ga–Zn oxide.", "r²SCAN": 0.18, "HSE06": -0.25, "DD-PBE0": -0.81, "HISS": -0.7, "HSE06, relaxed": -0.38}], "agreement": {"margin": 0.2, "all methods": {"on_each_member's_sign": {"agree": 1, "disagree": 0, "too_close_to_tell": 3}, "on_each_pair's_order": {"agree": 4, "disagree": 0, "too_close_to_tell": 2}}, "HSE06 against r²SCAN": {"on_each_member's_sign": {"agree": 1, "disagree": 0, "too_close_to_tell": 3}, "on_each_pair's_order": {"agree": 4, "disagree": 0, "too_close_to_tell": 2}, "mean_difference": -0.537, "mean_absolute_difference_as_percent_of_the_mean_size": null, "mean_absolute_difference_in_changes_between_members_as_percent_of_their_mean_size": 42.1}, "DD-PBE0 against r²SCAN": {"on_each_member's_sign": {"agree": 1, "disagree": 0, "too_close_to_tell": 3}, "on_each_pair's_order": {"agree": 4, "disagree": 0, "too_close_to_tell": 2}, "mean_difference": -1.2, "mean_absolute_difference_as_percent_of_the_mean_size": null, "mean_absolute_difference_in_changes_between_members_as_percent_of_their_mean_size": 84.3}, "HISS against r²SCAN": {"on_each_member's_sign": {"agree": 1, "disagree": 0, "too_close_to_tell": 3}, "on_each_pair's_order": {"agree": 4, "disagree": 0, "too_close_to_tell": 2}, "mean_difference": -1.05, "mean_absolute_difference_as_percent_of_the_mean_size": null, "mean_absolute_difference_in_changes_between_members_as_percent_of_their_mean_size": 66.7}, "HSE06, relaxed against r²SCAN": {"on_each_member's_sign": {"agree": 1, "disagree": 0, "too_close_to_tell": 3}, "on_each_pair's_order": {"agree": 4, "disagree": 0, "too_close_to_tell": 2}, "mean_difference": -0.665, "mean_absolute_difference_as_percent_of_the_mean_size": null, "mean_absolute_difference_in_changes_between_members_as_percent_of_their_mean_size": 32.7}}}, {"quantity": "the mean over sites of the energy of filling the same site's vacancy from H₂, from charge 0 to +1, for each H and with electrons at the conduction edge, in eV", "methods_and_checks": ["Plane-wave PAW DFT, in periodic amorphous cells of 52 to 72 metal atoms that a learned potential quenched and r²SCAN relaxed. r²SCAN found the structures, and the hybrids are single points there. DD-PBE0 has 1/ε∞ of exact exchange, and HISS is a double range-separated hybrid. \"HSE06, relaxed\" is no single point, but has each structure converged again in HSE06. At each charge DFT relaxed starting structures about the site, and for a full shell that stayed there a learned potential proposed more. The lowest form at the site was taken, which needn't be the lowest in the cell. Where hops were searched, it then settled, step by step, into any lower minimum that it reaches with its electrons kept, either over less than 0.2 eV or, if that minimum is no hop away, by a way no higher than its lowest hop. Values are for the settled form unless they say otherwise. Only forms with the H on metal were searched, and a hydroxyl beside trapped electrons may lie lower, as one did by 1.1 eV in r²SCAN in a cell of amorphous SnO₂. Further electrons count as the defect's if a metal within 4.2 Å of the H has a good share of them, so their trap may be a new bond beside it. Some starts at −1 moved metals, an O or the H by 1 to 3 Å to make room for one, and how fast such a form arises is unknown. The learned potential followed up only the first round of those starts, and only where that gave a new or lower form. A formation energy has the Fermi level at the conduction edge, counts O from ½O₂ and H from ½H₂ at rest, and has Kumagai and Oba's correction for a charge's images. A level (q/q′) is the Fermi level at which those charges tie. Levels are counted from the same method's conduction edge in the perfect cell, with its atoms at rest, so a negative one is in the gap and a positive one in the band. A site that has no such form, as one that traps nothing, has no value. Two sites of a cell that give the same values, as where they lead to one form, count once. The methods share their sites, so they can agree on a difference that is only the sites' scatter, and the margin is only about one standard error of a difference. A random sample of defects was repeated, across some tens of amorphous oxides of In or Sn with various other cations. From each method's conduction edge, 136 levels lay on average 0.53 eV higher in r²SCAN than in the RPA with G₀W₀'s edge, and 0.38 higher in HSE06 (20 and 14% of G₀W₀'s gap). DD-PBE0's and HISS's differed from the RPA's by 2 and 4% of it (root mean squares), though their gaps are 19 and 23% wider. None of those was a one-electron level, or that of a hydroxyl's own search. Shallow forms may ionise in a larger cell. Nothing that this method gives for defects in this film has been checked against measurements. Against six measured amorphous oxides with Sn or Mg, HSE06's gaps were on average 31% too narrow, and HISS's and DD-PBE0's 12 and 15% off (root mean squares). What follows is of the same method in oxides of In, Ga and Zn alone. We found no measured thermodynamic level or formation energy of this defect in an amorphous film, so those and their trends with composition are unchecked. In crystalline ZnO, r²SCAN makes H on an O site a shallow donor, as is observed. Five of hydrogen's harmonic wavenumbers in crystalline ZnO and In₂O₃ were 5.3% from measured ones in r²SCAN (root mean square, with the stretches' anharmonicity taken out), which just misses our bar of 5%. This defect's two were 8% low and 5% high. HSE06's gap of amorphous InGaZnO₄ is 21% under measured ones, and DD-PBE0's and HISS's are 8 to 9% over."], "members": [{"member": "Sn:Zn = 1:1, in cells of 155 atoms, cooled at 30 K/ps", "note": "Over 11 of 12 sites, with a standard error of about 0.13.", "r²SCAN": -0.3, "HSE06": -0.1, "DD-PBE0": 0.23, "HISS": 0.09, "HSE06, relaxed": -0.05}, {"member": "In:Sn:Zn = 1:1:1, in cells of 150 atoms, cooled at 30 K/ps", "note": "Over 11 of 12 sites, with a standard error of about 0.12.", "r²SCAN": -0.61, "HSE06": -0.44, "DD-PBE0": -0.13, "HISS": -0.3, "HSE06, relaxed": -0.38}, {"member": "In:Sn:Zn = 4:1:1, in cells of 150 atoms, cooled at 30 K/ps", "note": "Over 8 of 12 sites, with a standard error of about 0.14.", "r²SCAN": -0.81, "HSE06": -0.67, "DD-PBE0": -0.39, "HISS": -0.55}, {"member": "In₂O₃, in cells of 150 atoms, cooled at 30 K/ps", "note": "Over 8 of 12 sites, with a standard error of about 0.09.", "r²SCAN": -0.86, "HSE06": -0.7, "DD-PBE0": -0.44, "HISS": -0.55, "HSE06, relaxed": -0.65}], "agreement": {"margin": 0.19, "all methods": {"on_each_member's_sign": {"agree": 2, "disagree": 1, "too_close_to_tell": 1}, "on_each_pair's_order": {"agree": 5, "disagree": 0, "too_close_to_tell": 1}}, "HSE06 against r²SCAN": {"on_each_member's_sign": {"agree": 3, "disagree": 0, "too_close_to_tell": 1}, "on_each_pair's_order": {"agree": 5, "disagree": 0, "too_close_to_tell": 1}, "mean_difference": 0.168, "mean_absolute_difference_as_percent_of_the_mean_size": 26.0, "mean_absolute_difference_in_changes_between_members_as_percent_of_their_mean_size": 10.1}, "DD-PBE0 against r²SCAN": {"on_each_member's_sign": {"agree": 2, "disagree": 1, "too_close_to_tell": 1}, "on_each_pair's_order": {"agree": 5, "disagree": 0, "too_close_to_tell": 1}, "mean_difference": 0.463, "mean_absolute_difference_as_percent_of_the_mean_size": 71.7, "mean_absolute_difference_in_changes_between_members_as_percent_of_their_mean_size": 20.7}, "HISS against r²SCAN": {"on_each_member's_sign": {"agree": 3, "disagree": 0, "too_close_to_tell": 1}, "on_each_pair's_order": {"agree": 5, "disagree": 0, "too_close_to_tell": 1}, "mean_difference": 0.318, "mean_absolute_difference_as_percent_of_the_mean_size": 49.2, "mean_absolute_difference_in_changes_between_members_as_percent_of_their_mean_size": 20.7}, "HSE06, relaxed against r²SCAN": {"on_each_member's_sign": {"agree": 2, "disagree": 0, "too_close_to_tell": 1}, "on_each_pair's_order": {"agree": 3, "disagree": 0}, "mean_difference": 0.23, "mean_absolute_difference_as_percent_of_the_mean_size": 39.0, "mean_absolute_difference_in_changes_between_members_as_percent_of_their_mean_size": 7.1}}}, {"quantity": "the mean over sites of the energy of filling the same site's vacancy from H₂, from charge +2 to +1, for each H and with electrons at the conduction edge, in eV", "methods_and_checks": ["Plane-wave PAW DFT, in periodic amorphous cells of 52 to 72 metal atoms that a learned potential quenched and r²SCAN relaxed. r²SCAN found the structures, and the hybrids are single points there. DD-PBE0 has 1/ε∞ of exact exchange, and HISS is a double range-separated hybrid. \"HSE06, relaxed\" is no single point, but has each structure converged again in HSE06. At each charge DFT relaxed starting structures about the site, and for a full shell that stayed there a learned potential proposed more. The lowest form at the site was taken, which needn't be the lowest in the cell. Where hops were searched, it then settled, step by step, into any lower minimum that it reaches with its electrons kept, either over less than 0.2 eV or, if that minimum is no hop away, by a way no higher than its lowest hop. Values are for the settled form unless they say otherwise. Only forms with the H on metal were searched, and a hydroxyl beside trapped electrons may lie lower, as one did by 1.1 eV in r²SCAN in a cell of amorphous SnO₂. Further electrons count as the defect's if a metal within 4.2 Å of the H has a good share of them, so their trap may be a new bond beside it. Some starts at −1 moved metals, an O or the H by 1 to 3 Å to make room for one, and how fast such a form arises is unknown. The learned potential followed up only the first round of those starts, and only where that gave a new or lower form. A formation energy has the Fermi level at the conduction edge, counts O from ½O₂ and H from ½H₂ at rest, and has Kumagai and Oba's correction for a charge's images. A level (q/q′) is the Fermi level at which those charges tie. Levels are counted from the same method's conduction edge in the perfect cell, with its atoms at rest, so a negative one is in the gap and a positive one in the band. A site that has no such form, as one that traps nothing, has no value. Two sites of a cell that give the same values, as where they lead to one form, count once. The methods share their sites, so they can agree on a difference that is only the sites' scatter, and the margin is only about one standard error of a difference. A random sample of defects was repeated, across some tens of amorphous oxides of In or Sn with various other cations. From each method's conduction edge, 136 levels lay on average 0.53 eV higher in r²SCAN than in the RPA with G₀W₀'s edge, and 0.38 higher in HSE06 (20 and 14% of G₀W₀'s gap). DD-PBE0's and HISS's differed from the RPA's by 2 and 4% of it (root mean squares), though their gaps are 19 and 23% wider. None of those was a one-electron level, or that of a hydroxyl's own search. Shallow forms may ionise in a larger cell. Nothing that this method gives for defects in this film has been checked against measurements. Against six measured amorphous oxides with Sn or Mg, HSE06's gaps were on average 31% too narrow, and HISS's and DD-PBE0's 12 and 15% off (root mean squares). What follows is of the same method in oxides of In, Ga and Zn alone. We found no measured thermodynamic level or formation energy of this defect in an amorphous film, so those and their trends with composition are unchecked. In crystalline ZnO, r²SCAN makes H on an O site a shallow donor, as is observed. Five of hydrogen's harmonic wavenumbers in crystalline ZnO and In₂O₃ were 5.3% from measured ones in r²SCAN (root mean square, with the stretches' anharmonicity taken out), which just misses our bar of 5%. This defect's two were 8% low and 5% high. HSE06's gap of amorphous InGaZnO₄ is 21% under measured ones, and DD-PBE0's and HISS's are 8 to 9% over."], "members": [{"member": "Sn:Zn = 1:1, in cells of 155 atoms, cooled at 30 K/ps", "note": "Over 10 of 12 sites, with a standard error of about 0.11.", "r²SCAN": -0.24, "HSE06": -0.43, "DD-PBE0": -0.81, "HISS": -0.91, "HSE06, relaxed": -0.48}, {"member": "In:Sn:Zn = 1:1:1, in cells of 150 atoms, cooled at 30 K/ps", "note": "Over 10 of 12 sites, with a standard error of about 0.15.", "r²SCAN": -0.08, "HSE06": -0.24, "DD-PBE0": -0.58, "HISS": -0.73, "HSE06, relaxed": -0.26}, {"member": "In:Sn:Zn = 4:1:1, in cells of 150 atoms, cooled at 30 K/ps", "note": "Over 8 of 12 sites, with a standard error of about 0.16.", "r²SCAN": 0.36, "HSE06": 0.23, "DD-PBE0": -0.07, "HISS": -0.24, "HSE06, relaxed": 0.18}, {"member": "In₂O₃, in cells of 150 atoms, cooled at 30 K/ps", "note": "Over 7 of 12 sites, with a standard error of about 0.10.", "r²SCAN": 0.6, "HSE06": 0.51, "DD-PBE0": 0.25, "HISS": 0.03, "HSE06, relaxed": 0.47}], "agreement": {"margin": 0.23, "all methods": {"on_each_member's_sign": {"agree": 1, "disagree": 1, "too_close_to_tell": 2}, "on_each_pair's_order": {"agree": 5, "disagree": 0, "too_close_to_tell": 1}}, "HSE06 against r²SCAN": {"on_each_member's_sign": {"agree": 2, "disagree": 0, "too_close_to_tell": 2}, "on_each_pair's_order": {"agree": 5, "disagree": 0, "too_close_to_tell": 1}, "mean_difference": -0.142, "mean_absolute_difference_as_percent_of_the_mean_size": 44.5, "mean_absolute_difference_in_changes_between_members_as_percent_of_their_mean_size": 11.1}, "DD-PBE0 against r²SCAN": {"on_each_member's_sign": {"agree": 2, "disagree": 0, "too_close_to_tell": 2}, "on_each_pair's_order": {"agree": 5, "disagree": 0, "too_close_to_tell": 1}, "mean_difference": -0.463, "mean_absolute_difference_as_percent_of_the_mean_size": 144.5, "mean_absolute_difference_in_changes_between_members_as_percent_of_their_mean_size": 24.7}, "HISS against r²SCAN": {"on_each_member's_sign": {"agree": 1, "disagree": 1, "too_close_to_tell": 2}, "on_each_pair's_order": {"agree": 5, "disagree": 0, "too_close_to_tell": 1}, "mean_difference": -0.623, "mean_absolute_difference_as_percent_of_the_mean_size": 194.5, "mean_absolute_difference_in_changes_between_members_as_percent_of_their_mean_size": 11.8}, "HSE06, relaxed against r²SCAN": {"on_each_member's_sign": {"agree": 2, "disagree": 0, "too_close_to_tell": 2}, "on_each_pair's_order": {"agree": 5, "disagree": 0, "too_close_to_tell": 1}, "mean_difference": -0.182, "mean_absolute_difference_as_percent_of_the_mean_size": 57.0, "mean_absolute_difference_in_changes_between_members_as_percent_of_their_mean_size": 11.1}}}, {"quantity": "the mean over sites of the barrier of the lowest hop found at charge +1 (H moves among the metals), in eV", "methods_and_checks": ["Plane-wave PAW DFT, in periodic amorphous cells of 52 to 72 metal atoms that a learned potential quenched and r²SCAN relaxed. r²SCAN found the structures, and the hybrids are single points there. DD-PBE0 has 1/ε∞ of exact exchange, and HISS is a double range-separated hybrid. \"HSE06, relaxed\" is no single point, but has each structure converged again in HSE06. At each charge DFT relaxed starting structures about the site, and for a full shell that stayed there a learned potential proposed more. The lowest form at the site was taken, which needn't be the lowest in the cell. Where hops were searched, it then settled, step by step, into any lower minimum that it reaches with its electrons kept, either over less than 0.2 eV or, if that minimum is no hop away, by a way no higher than its lowest hop. Values are for the settled form unless they say otherwise. Only forms with the H on metal were searched, and a hydroxyl beside trapped electrons may lie lower, as one did by 1.1 eV in r²SCAN in a cell of amorphous SnO₂. Further electrons count as the defect's if a metal within 4.2 Å of the H has a good share of them, so their trap may be a new bond beside it. Some starts at −1 moved metals, an O or the H by 1 to 3 Å to make room for one, and how fast such a form arises is unknown. The learned potential followed up only the first round of those starts, and only where that gave a new or lower form. A hop moves an O or H by over 1.5 Å to another site, or changes what an H is bonded to. It keeps any trapped electrons at every minimum and saddle on its way, and in r²SCAN has a barrier back of at least 0.15 eV. Its barrier is r²SCAN's highest saddle over the start, with no zero-point energy or correction for images. Where it has several, those within 0.1 eV of that one were tested too, and some lower ones, as where its prefactor is large. Its rate adds the waiting time over any of them that lengthens the wait by a quarter or more in some method. An untested one may still be the slowest. A rate is along that one way, and counts no time in any minimum but the start. A hop's end may fall further. A single hop may be undone, so these aren't the activation energies of diffusion. A hop is a site's lowest of its sort in r²SCAN, even where the defect would sooner ionise. A site has no value where none of that sort was converged, and may have none where its search suggests a lower one, so those that have one needn't be typical. Nor has it one in a method in which the hop is shallow, with a filled level at its start or a counted saddle over the conduction edge or within 0.3 eV of it. Two sites of a cell that give the same values, as where they lead to one form, count once. The methods share their sites, so they can agree on a difference that is only the sites' scatter, and the margin is only about one standard error of a difference. A random sample of defects was repeated, across some tens of amorphous oxides of In or Sn with various other cations. Against the RPA at the same structures, 227 barriers differed by 14% of their mean in r²SCAN, 8% in HSE06, 7% in DD-PBE0 and 18% in HISS (root mean squares). On average r²SCAN's were 7% lower, and HISS's 7% higher. The following tests are of the same methods in amorphous In–Ga–Zn oxides, and not in this film. Converged again in cells eight times as large, in r²SCAN at the lower cutoff, 61 barriers moved by 0.10 eV (root mean square; 12% of their mean), and most where the defect rearranges the film widely. Nine more had saddles whose filled level lay over r²SCAN's conduction edge or within 0.3 eV of it, and at least four of those ionised. Even with their electrons kept at the defect, the nine fell by 25% on average (17% in HSE06 at those structures), and two by over 75%. Nothing that this method gives for defects in this film has been checked against measurements. Against six measured amorphous oxides with Sn or Mg, HSE06's gaps were on average 31% too narrow, and HISS's and DD-PBE0's 12 and 15% off (root mean squares). What follows is of the same method in oxides of In, Ga and Zn alone. We found no measured barrier or rate that is known to be this defect's, so these values are unchecked. Models of films' anneals and transistors' drift that were built on like calculations have missed their tests against measurements."], "members": [{"member": "Sn:Zn = 1:1, in cells of 155 atoms, cooled at 30 K/ps", "note": "Over 4 of 12 sites, with a standard error of about 0.24.", "r²SCAN": 1.08, "HSE06": 1.16, "DD-PBE0": 1.17, "HISS": 1.33, "HSE06, relaxed": 1.16}, {"member": "In:Sn:Zn = 1:1:1, in cells of 150 atoms, cooled at 30 K/ps", "note": "Over 7 of 12 sites, with a standard error of about 0.19. In r²SCAN the defect would probably ionise first at 1 of them.", "r²SCAN": 2.01, "HSE06": 2.03, "DD-PBE0": 2.04, "HISS": 2.18, "HSE06, relaxed": 2.03}, {"member": "In:Sn:Zn = 4:1:1, in cells of 150 atoms, cooled at 30 K/ps", "note": "Over 6 of 12 sites, with a standard error of about 0.29. In r²SCAN the defect would probably ionise first at 1 of them.", "r²SCAN": 1.43, "HSE06": 1.45, "DD-PBE0": 1.45, "HISS": 1.57, "HSE06, relaxed": 1.45}, {"member": "In₂O₃, in cells of 150 atoms, cooled at 30 K/ps", "note": "Over 8 of 12 sites, with a standard error of about 0.19. In r²SCAN the defect would probably ionise first at 4 of them.", "r²SCAN": 1.26, "HSE06": 1.27, "DD-PBE0": 1.27, "HISS": 1.36, "HSE06, relaxed": 1.27}], "agreement": {"margin": 0.41, "all methods": {"on_each_member's_sign": {"agree": 4, "disagree": 0}, "on_each_pair's_order": {"agree": 3, "disagree": 0, "too_close_to_tell": 3}}, "HSE06 against r²SCAN": {"on_each_member's_sign": {"agree": 4, "disagree": 0}, "on_each_pair's_order": {"agree": 3, "disagree": 0, "too_close_to_tell": 3}, "mean_difference": 0.0325, "mean_absolute_difference_as_percent_of_the_mean_size": 2.2, "mean_absolute_difference_in_changes_between_members_as_percent_of_their_mean_size": 7.1}, "DD-PBE0 against r²SCAN": {"on_each_member's_sign": {"agree": 4, "disagree": 0}, "on_each_pair's_order": {"agree": 3, "disagree": 0, "too_close_to_tell": 3}, "mean_difference": 0.0375, "mean_absolute_difference_as_percent_of_the_mean_size": 2.6, "mean_absolute_difference_in_changes_between_members_as_percent_of_their_mean_size": 8.4}, "HISS against r²SCAN": {"on_each_member's_sign": {"agree": 4, "disagree": 0}, "on_each_pair's_order": {"agree": 3, "disagree": 0, "too_close_to_tell": 3}, "mean_difference": 0.165, "mean_absolute_difference_as_percent_of_the_mean_size": 11.4, "mean_absolute_difference_in_changes_between_members_as_percent_of_their_mean_size": 16.2}, "HSE06, relaxed against r²SCAN": {"on_each_member's_sign": {"agree": 4, "disagree": 0}, "on_each_pair's_order": {"agree": 3, "disagree": 0, "too_close_to_tell": 3}, "mean_difference": 0.0325, "mean_absolute_difference_as_percent_of_the_mean_size": 2.2, "mean_absolute_difference_in_changes_between_members_as_percent_of_their_mean_size": 7.1}}}, {"quantity": "the mean over sites of log10 of the rate per second of the lowest hop found at charge +1 (H moves among the metals), at 400 °C", "methods_and_checks": ["Plane-wave PAW DFT, in periodic amorphous cells of 52 to 72 metal atoms that a learned potential quenched and r²SCAN relaxed. r²SCAN found the structures, and the hybrids are single points there. DD-PBE0 has 1/ε∞ of exact exchange, and HISS is a double range-separated hybrid. \"HSE06, relaxed\" is no single point, but has each structure converged again in HSE06. At each charge DFT relaxed starting structures about the site, and for a full shell that stayed there a learned potential proposed more. The lowest form at the site was taken, which needn't be the lowest in the cell. Where hops were searched, it then settled, step by step, into any lower minimum that it reaches with its electrons kept, either over less than 0.2 eV or, if that minimum is no hop away, by a way no higher than its lowest hop. Values are for the settled form unless they say otherwise. Only forms with the H on metal were searched, and a hydroxyl beside trapped electrons may lie lower, as one did by 1.1 eV in r²SCAN in a cell of amorphous SnO₂. Further electrons count as the defect's if a metal within 4.2 Å of the H has a good share of them, so their trap may be a new bond beside it. Some starts at −1 moved metals, an O or the H by 1 to 3 Å to make room for one, and how fast such a form arises is unknown. The learned potential followed up only the first round of those starts, and only where that gave a new or lower form. A hop moves an O or H by over 1.5 Å to another site, or changes what an H is bonded to. It keeps any trapped electrons at every minimum and saddle on its way, and in r²SCAN has a barrier back of at least 0.15 eV. Its barrier is r²SCAN's highest saddle over the start, with no zero-point energy or correction for images. Where it has several, those within 0.1 eV of that one were tested too, and some lower ones, as where its prefactor is large. Its rate adds the waiting time over any of them that lengthens the wait by a quarter or more in some method. An untested one may still be the slowest. A rate is along that one way, and counts no time in any minimum but the start. A hop's end may fall further. A single hop may be undone, so these aren't the activation energies of diffusion. A hop is a site's lowest of its sort in r²SCAN, even where the defect would sooner ionise. A site has no value where none of that sort was converged, and may have none where its search suggests a lower one, so those that have one needn't be typical. Nor has it one in a method in which the hop is shallow, with a filled level at its start or a counted saddle over the conduction edge or within 0.3 eV of it. Rates are from harmonic transition-state theory with quantum modes and no thermal expansion, times Skodje and Truhlar's tunnelling factor for a parabolic barrier. A prefactor is one saddle's rate divided by exp(−barrier/kT), so it includes the zero-point energy, which the barrier leaves out. Every method's rate has r²SCAN's prefactor, in which any other mode within 15 cm⁻¹ of zero counts as 15. Two sites of a cell that give the same values, as where they lead to one form, count once. The methods share their sites, so they can agree on a difference that is only the sites' scatter, and the margin is only about one standard error of a difference. A random sample of defects was repeated, across some tens of amorphous oxides of In or Sn with various other cations. Against the RPA at the same structures, 227 barriers differed by 14% of their mean in r²SCAN, 8% in HSE06, 7% in DD-PBE0 and 18% in HISS (root mean squares). On average r²SCAN's were 7% lower, and HISS's 7% higher. The following tests are of the same methods in amorphous In–Ga–Zn oxides, and not in this film. Converged again in cells eight times as large, in r²SCAN at the lower cutoff, 61 barriers moved by 0.10 eV (root mean square; 12% of their mean), and most where the defect rearranges the film widely. Nine more had saddles whose filled level lay over r²SCAN's conduction edge or within 0.3 eV of it, and at least four of those ionised. Even with their electrons kept at the defect, the nine fell by 25% on average (17% in HSE06 at those structures), and two by over 75%. Nothing that this method gives for defects in this film has been checked against measurements. Against six measured amorphous oxides with Sn or Mg, HSE06's gaps were on average 31% too narrow, and HISS's and DD-PBE0's 12 and 15% off (root mean squares). What follows is of the same method in oxides of In, Ga and Zn alone. We found no measured barrier or rate that is known to be this defect's, so these values are unchecked. Models of films' anneals and transistors' drift that were built on like calculations have missed their tests against measurements."], "members": [{"member": "Sn:Zn = 1:1, in cells of 155 atoms, cooled at 30 K/ps", "note": "Over 4 of 12 sites, with a standard error of about 1.51.", "r²SCAN": 5.1, "HSE06": 4.6, "DD-PBE0": 4.5, "HISS": 3.4, "HSE06, relaxed": 4.6}, {"member": "In:Sn:Zn = 1:1:1, in cells of 150 atoms, cooled at 30 K/ps", "note": "Over 7 of 12 sites, with a standard error of about 1.40. In r²SCAN the defect would probably ionise first at 1 of them.", "r²SCAN": -1.5, "HSE06": -1.7, "DD-PBE0": -1.8, "HISS": -2.8, "HSE06, relaxed": -1.7}, {"member": "In:Sn:Zn = 4:1:1, in cells of 150 atoms, cooled at 30 K/ps", "note": "Over 6 of 12 sites, with a standard error of about 2.01. In r²SCAN the defect would probably ionise first at 1 of them.", "r²SCAN": 2.5, "HSE06": 2.3, "DD-PBE0": 2.3, "HISS": 1.4, "HSE06, relaxed": 2.3}, {"member": "In₂O₃, in cells of 150 atoms, cooled at 30 K/ps", "note": "Over 8 of 12 sites, with a standard error of about 1.41. In r²SCAN the defect would probably ionise first at 4 of them.", "r²SCAN": 3.8, "HSE06": 3.7, "DD-PBE0": 3.7, "HISS": 3.0, "HSE06, relaxed": 3.7}], "agreement": {"margin": 2.84, "all methods": {"on_each_member's_sign": {"agree": 2, "disagree": 0, "too_close_to_tell": 2}, "on_each_pair's_order": {"agree": 3, "disagree": 0, "too_close_to_tell": 3}}, "HSE06 against r²SCAN": {"on_each_member's_sign": {"agree": 2, "disagree": 0, "too_close_to_tell": 2}, "on_each_pair's_order": {"agree": 3, "disagree": 0, "too_close_to_tell": 3}, "mean_difference": -0.25, "mean_absolute_difference_as_percent_of_the_mean_size": 7.8, "mean_absolute_difference_in_changes_between_members_as_percent_of_their_mean_size": 5.7}, "DD-PBE0 against r²SCAN": {"on_each_member's_sign": {"agree": 2, "disagree": 0, "too_close_to_tell": 2}, "on_each_pair's_order": {"agree": 3, "disagree": 0, "too_close_to_tell": 3}, "mean_difference": -0.3, "mean_absolute_difference_as_percent_of_the_mean_size": 9.3, "mean_absolute_difference_in_changes_between_members_as_percent_of_their_mean_size": 7.6}, "HISS against r²SCAN": {"on_each_member's_sign": {"agree": 2, "disagree": 0, "too_close_to_tell": 2}, "on_each_pair's_order": {"agree": 3, "disagree": 0, "too_close_to_tell": 3}, "mean_difference": -1.22, "mean_absolute_difference_as_percent_of_the_mean_size": 38.0, "mean_absolute_difference_in_changes_between_members_as_percent_of_their_mean_size": 13.7}, "HSE06, relaxed against r²SCAN": {"on_each_member's_sign": {"agree": 2, "disagree": 0, "too_close_to_tell": 2}, "on_each_pair's_order": {"agree": 3, "disagree": 0, "too_close_to_tell": 3}, "mean_difference": -0.25, "mean_absolute_difference_as_percent_of_the_mean_size": 7.8, "mean_absolute_difference_in_changes_between_members_as_percent_of_their_mean_size": 5.7}}}, {"quantity": "the mean over sites of the barrier of the lowest hop found at charge +1 (from H on metal to a hydroxyl), in eV", "methods_and_checks": ["Plane-wave PAW DFT, in periodic amorphous cells of 52 to 72 metal atoms that a learned potential quenched and r²SCAN relaxed. r²SCAN found the structures, and the hybrids are single points there. DD-PBE0 has 1/ε∞ of exact exchange, and HISS is a double range-separated hybrid. \"HSE06, relaxed\" is no single point, but has each structure converged again in HSE06. At each charge DFT relaxed starting structures about the site, and for a full shell that stayed there a learned potential proposed more. The lowest form at the site was taken, which needn't be the lowest in the cell. Where hops were searched, it then settled, step by step, into any lower minimum that it reaches with its electrons kept, either over less than 0.2 eV or, if that minimum is no hop away, by a way no higher than its lowest hop. Values are for the settled form unless they say otherwise. Only forms with the H on metal were searched, and a hydroxyl beside trapped electrons may lie lower, as one did by 1.1 eV in r²SCAN in a cell of amorphous SnO₂. Further electrons count as the defect's if a metal within 4.2 Å of the H has a good share of them, so their trap may be a new bond beside it. Some starts at −1 moved metals, an O or the H by 1 to 3 Å to make room for one, and how fast such a form arises is unknown. The learned potential followed up only the first round of those starts, and only where that gave a new or lower form. A hop moves an O or H by over 1.5 Å to another site, or changes what an H is bonded to. It keeps any trapped electrons at every minimum and saddle on its way, and in r²SCAN has a barrier back of at least 0.15 eV. Its barrier is r²SCAN's highest saddle over the start, with no zero-point energy or correction for images. Where it has several, those within 0.1 eV of that one were tested too, and some lower ones, as where its prefactor is large. Its rate adds the waiting time over any of them that lengthens the wait by a quarter or more in some method. An untested one may still be the slowest. A rate is along that one way, and counts no time in any minimum but the start. A hop's end may fall further. A single hop may be undone, so these aren't the activation energies of diffusion. A hop is a site's lowest of its sort in r²SCAN, even where the defect would sooner ionise. A site has no value where none of that sort was converged, and may have none where its search suggests a lower one, so those that have one needn't be typical. Nor has it one in a method in which the hop is shallow, with a filled level at its start or a counted saddle over the conduction edge or within 0.3 eV of it. Two sites of a cell that give the same values, as where they lead to one form, count once. The methods share their sites, so they can agree on a difference that is only the sites' scatter, and the margin is only about one standard error of a difference. A random sample of defects was repeated, across some tens of amorphous oxides of In or Sn with various other cations. Against the RPA at the same structures, 227 barriers differed by 14% of their mean in r²SCAN, 8% in HSE06, 7% in DD-PBE0 and 18% in HISS (root mean squares). On average r²SCAN's were 7% lower, and HISS's 7% higher. The following tests are of the same methods in amorphous In–Ga–Zn oxides, and not in this film. Converged again in cells eight times as large, in r²SCAN at the lower cutoff, 61 barriers moved by 0.10 eV (root mean square; 12% of their mean), and most where the defect rearranges the film widely. Nine more had saddles whose filled level lay over r²SCAN's conduction edge or within 0.3 eV of it, and at least four of those ionised. Even with their electrons kept at the defect, the nine fell by 25% on average (17% in HSE06 at those structures), and two by over 75%. Nothing that this method gives for defects in this film has been checked against measurements. Against six measured amorphous oxides with Sn or Mg, HSE06's gaps were on average 31% too narrow, and HISS's and DD-PBE0's 12 and 15% off (root mean squares). What follows is of the same method in oxides of In, Ga and Zn alone. We found no measured barrier or rate that is known to be this defect's, so these values are unchecked. Models of films' anneals and transistors' drift that were built on like calculations have missed their tests against measurements."], "members": [{"member": "Sn:Zn = 1:1, in cells of 155 atoms, cooled at 30 K/ps", "note": "Over 11 of 12 sites, with a standard error of about 0.11. In r²SCAN the defect would probably ionise first at 1 of them.", "r²SCAN": 0.9, "HSE06": 0.94, "DD-PBE0": 0.96, "HISS": 1.14, "HSE06, relaxed": 0.93}, {"member": "In:Sn:Zn = 1:1:1, in cells of 150 atoms, cooled at 30 K/ps", "note": "Over 12 of 12 sites, with a standard error of about 0.10. In r²SCAN the defect would probably ionise first at 2 of them.", "r²SCAN": 1.15, "HSE06": 1.21, "DD-PBE0": 1.22, "HISS": 1.44, "HSE06, relaxed": 1.2}, {"member": "In:Sn:Zn = 4:1:1, in cells of 150 atoms, cooled at 30 K/ps", "note": "Over 8 of 12 sites, with a standard error of about 0.14. In r²SCAN the defect would probably ionise first at 1 of them.", "r²SCAN": 0.88, "HSE06": 0.94, "DD-PBE0": 0.95, "HISS": 1.17, "HSE06, relaxed": 0.94}, {"member": "In₂O₃, in cells of 150 atoms, cooled at 30 K/ps", "note": "Over 5 of 12 sites, with a standard error of about 0.14. In r²SCAN the defect would probably ionise first at 2 of them.", "r²SCAN": 1.03, "HSE06": 1.1, "DD-PBE0": 1.1, "HISS": 1.35, "HSE06, relaxed": 1.1}], "agreement": {"margin": 0.2, "all methods": {"on_each_member's_sign": {"agree": 4, "disagree": 0}, "on_each_pair's_order": {"agree": 2, "disagree": 0, "too_close_to_tell": 4}}, "HSE06 against r²SCAN": {"on_each_member's_sign": {"agree": 4, "disagree": 0}, "on_each_pair's_order": {"agree": 2, "disagree": 0, "too_close_to_tell": 4}, "mean_difference": 0.0575, "mean_absolute_difference_as_percent_of_the_mean_size": 5.8, "mean_absolute_difference_in_changes_between_members_as_percent_of_their_mean_size": null}, "DD-PBE0 against r²SCAN": {"on_each_member's_sign": {"agree": 4, "disagree": 0}, "on_each_pair's_order": {"agree": 2, "disagree": 0, "too_close_to_tell": 4}, "mean_difference": 0.0675, "mean_absolute_difference_as_percent_of_the_mean_size": 6.8, "mean_absolute_difference_in_changes_between_members_as_percent_of_their_mean_size": null}, "HISS against r²SCAN": {"on_each_member's_sign": {"agree": 4, "disagree": 0}, "on_each_pair's_order": {"agree": 2, "disagree": 0, "too_close_to_tell": 4}, "mean_difference": 0.285, "mean_absolute_difference_as_percent_of_the_mean_size": 28.8, "mean_absolute_difference_in_changes_between_members_as_percent_of_their_mean_size": null}, "HSE06, relaxed against r²SCAN": {"on_each_member's_sign": {"agree": 4, "disagree": 0}, "on_each_pair's_order": {"agree": 2, "disagree": 0, "too_close_to_tell": 4}, "mean_difference": 0.0525, "mean_absolute_difference_as_percent_of_the_mean_size": 5.3, "mean_absolute_difference_in_changes_between_members_as_percent_of_their_mean_size": null}}}, {"quantity": "the mean over sites of log10 of the rate per second of the lowest hop found at charge +1 (from H on metal to a hydroxyl), at 400 °C", "methods_and_checks": ["Plane-wave PAW DFT, in periodic amorphous cells of 52 to 72 metal atoms that a learned potential quenched and r²SCAN relaxed. r²SCAN found the structures, and the hybrids are single points there. DD-PBE0 has 1/ε∞ of exact exchange, and HISS is a double range-separated hybrid. \"HSE06, relaxed\" is no single point, but has each structure converged again in HSE06. At each charge DFT relaxed starting structures about the site, and for a full shell that stayed there a learned potential proposed more. The lowest form at the site was taken, which needn't be the lowest in the cell. Where hops were searched, it then settled, step by step, into any lower minimum that it reaches with its electrons kept, either over less than 0.2 eV or, if that minimum is no hop away, by a way no higher than its lowest hop. Values are for the settled form unless they say otherwise. Only forms with the H on metal were searched, and a hydroxyl beside trapped electrons may lie lower, as one did by 1.1 eV in r²SCAN in a cell of amorphous SnO₂. Further electrons count as the defect's if a metal within 4.2 Å of the H has a good share of them, so their trap may be a new bond beside it. Some starts at −1 moved metals, an O or the H by 1 to 3 Å to make room for one, and how fast such a form arises is unknown. The learned potential followed up only the first round of those starts, and only where that gave a new or lower form. A hop moves an O or H by over 1.5 Å to another site, or changes what an H is bonded to. It keeps any trapped electrons at every minimum and saddle on its way, and in r²SCAN has a barrier back of at least 0.15 eV. Its barrier is r²SCAN's highest saddle over the start, with no zero-point energy or correction for images. Where it has several, those within 0.1 eV of that one were tested too, and some lower ones, as where its prefactor is large. Its rate adds the waiting time over any of them that lengthens the wait by a quarter or more in some method. An untested one may still be the slowest. A rate is along that one way, and counts no time in any minimum but the start. A hop's end may fall further. A single hop may be undone, so these aren't the activation energies of diffusion. A hop is a site's lowest of its sort in r²SCAN, even where the defect would sooner ionise. A site has no value where none of that sort was converged, and may have none where its search suggests a lower one, so those that have one needn't be typical. Nor has it one in a method in which the hop is shallow, with a filled level at its start or a counted saddle over the conduction edge or within 0.3 eV of it. Rates are from harmonic transition-state theory with quantum modes and no thermal expansion, times Skodje and Truhlar's tunnelling factor for a parabolic barrier. A prefactor is one saddle's rate divided by exp(−barrier/kT), so it includes the zero-point energy, which the barrier leaves out. Every method's rate has r²SCAN's prefactor, in which any other mode within 15 cm⁻¹ of zero counts as 15. Two sites of a cell that give the same values, as where they lead to one form, count once. The methods share their sites, so they can agree on a difference that is only the sites' scatter, and the margin is only about one standard error of a difference. A random sample of defects was repeated, across some tens of amorphous oxides of In or Sn with various other cations. Against the RPA at the same structures, 227 barriers differed by 14% of their mean in r²SCAN, 8% in HSE06, 7% in DD-PBE0 and 18% in HISS (root mean squares). On average r²SCAN's were 7% lower, and HISS's 7% higher. The following tests are of the same methods in amorphous In–Ga–Zn oxides, and not in this film. Converged again in cells eight times as large, in r²SCAN at the lower cutoff, 61 barriers moved by 0.10 eV (root mean square; 12% of their mean), and most where the defect rearranges the film widely. Nine more had saddles whose filled level lay over r²SCAN's conduction edge or within 0.3 eV of it, and at least four of those ionised. Even with their electrons kept at the defect, the nine fell by 25% on average (17% in HSE06 at those structures), and two by over 75%. Nothing that this method gives for defects in this film has been checked against measurements. Against six measured amorphous oxides with Sn or Mg, HSE06's gaps were on average 31% too narrow, and HISS's and DD-PBE0's 12 and 15% off (root mean squares). What follows is of the same method in oxides of In, Ga and Zn alone. We found no measured barrier or rate that is known to be this defect's, so these values are unchecked. Models of films' anneals and transistors' drift that were built on like calculations have missed their tests against measurements."], "members": [{"member": "Sn:Zn = 1:1, in cells of 155 atoms, cooled at 30 K/ps", "note": "Over 11 of 12 sites, with a standard error of about 0.81. In r²SCAN the defect would probably ionise first at 1 of them.", "r²SCAN": 7.1, "HSE06": 6.9, "DD-PBE0": 6.7, "HISS": 5.3, "HSE06, relaxed": 6.9}, {"member": "In:Sn:Zn = 1:1:1, in cells of 150 atoms, cooled at 30 K/ps", "note": "Over 12 of 12 sites, with a standard error of about 0.78. In r²SCAN the defect would probably ionise first at 2 of them.", "r²SCAN": 5.4, "HSE06": 5.0, "DD-PBE0": 4.9, "HISS": 3.3, "HSE06, relaxed": 5.1}, {"member": "In:Sn:Zn = 4:1:1, in cells of 150 atoms, cooled at 30 K/ps", "note": "Over 8 of 12 sites, with a standard error of about 0.90. In r²SCAN the defect would probably ionise first at 1 of them.", "r²SCAN": 7.4, "HSE06": 7.0, "DD-PBE0": 6.9, "HISS": 5.3, "HSE06, relaxed": 7.0}, {"member": "In₂O₃, in cells of 150 atoms, cooled at 30 K/ps", "note": "Over 5 of 12 sites, with a standard error of about 1.06. In r²SCAN the defect would probably ionise first at 2 of them.", "r²SCAN": 6.6, "HSE06": 6.0, "DD-PBE0": 6.0, "HISS": 4.1, "HSE06, relaxed": 6.0}], "agreement": {"margin": 1.51, "all methods": {"on_each_member's_sign": {"agree": 4, "disagree": 0}, "on_each_pair's_order": {"agree": 2, "disagree": 0, "too_close_to_tell": 4}}, "HSE06 against r²SCAN": {"on_each_member's_sign": {"agree": 4, "disagree": 0}, "on_each_pair's_order": {"agree": 2, "disagree": 0, "too_close_to_tell": 4}, "mean_difference": -0.4, "mean_absolute_difference_as_percent_of_the_mean_size": 6.0, "mean_absolute_difference_in_changes_between_members_as_percent_of_their_mean_size": null}, "DD-PBE0 against r²SCAN": {"on_each_member's_sign": {"agree": 4, "disagree": 0}, "on_each_pair's_order": {"agree": 2, "disagree": 0, "too_close_to_tell": 4}, "mean_difference": -0.5, "mean_absolute_difference_as_percent_of_the_mean_size": 7.5, "mean_absolute_difference_in_changes_between_members_as_percent_of_their_mean_size": null}, "HISS against r²SCAN": {"on_each_member's_sign": {"agree": 4, "disagree": 0}, "on_each_pair's_order": {"agree": 2, "disagree": 0, "too_close_to_tell": 4}, "mean_difference": -2.12, "mean_absolute_difference_as_percent_of_the_mean_size": 32.1, "mean_absolute_difference_in_changes_between_members_as_percent_of_their_mean_size": null}, "HSE06, relaxed against r²SCAN": {"on_each_member's_sign": {"agree": 4, "disagree": 0}, "on_each_pair's_order": {"agree": 2, "disagree": 0, "too_close_to_tell": 4}, "mean_difference": -0.375, "mean_absolute_difference_as_percent_of_the_mean_size": 5.7, "mean_absolute_difference_in_changes_between_members_as_percent_of_their_mean_size": null}}}]}